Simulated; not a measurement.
{"formula": "SeO2", "space_group": "P4_2/mbc", "property": "vacancy", "of": {"defect": "Se vacancy", "charge": 0}, "method": {"name": "r²SCAN+rVV10 supercell, relaxed in a fixed cell", "program": "dft", "known_error": "In 25 pure metals the vacancy's energy was 0.3 eV from the measured one on average and up to 1.1 eV off, and five vacancies other than O's in compounds with a gap were 0.2 to 1.1 eV too low; no alloy or metallic compound was checked, and of magnetic compounds only two oxides, whose O vacancies were 0.3 and 0.9 eV too high."}, "notes": ["It is in a supercell of 96 atoms that repeats every 11.7 Å.", "In the compound the chemical potential of Se is at most its element's, and wherever it is lower, the vacancy costs less by as much.", "Only the neutral defect was calculated, though in a crystal with a gap a charged one may cost less.", "The remaining notes are on the crystal's structure and ground state.", "The gap in r²SCAN+rVV10 is typically 20 to 30% too narrow, by our tests."], "caution": "Some of these results are doubtful; see the notes after them.", "values": {"formation_energy_with_its_atom_put_in_its_element_eV": 4.43, "element_as": "trigonal Se (space group P3_121)", "change_of_net_moment_muB": 0.0}, "structure": {"cell": {"a": 8.283, "c": 5.065}, "sites": [["Se", "8h", 0.1352, 0.207, 0], ["O", "8g", 0.3622, 0.8622, 0.25], ["O", "8h", 0.0586, 0.8278, 0]], "relaxed_in": "r²SCAN+rVV10", "starting_structure": "a calculated one from the Materials Project"}, "ground_state": {"method": "r²SCAN+rVV10", "program": "dft", "energy_above_hull_meV_per_atom": 0, "magnetic_order": "none"}, "notes_on_the_results": {"notes": ["With no atom moved, it would take 10.80 eV in a run without spin, and perhaps far less with spin.", "Relaxing moves the nearest atoms: 3 O by 0.10 to 1.20 Å inwards. The distances that shorten by 0.4 Å or more, to under 3.6 Å, are 2 O–O from 2.59 to 1.42 Å, 2 O–Se from 4.18 to 2.84 Å and 1 O–O from 4.34 to 2.75 Å.", "The crystal's gap in r²SCAN+rVV10 is 4.03 eV, and the vacancy leaves 2.0 electrons in it, about 0.4 eV above the valence band. Its empty levels lie down to about 0.1 eV under the conduction band.", "A learned potential (PET-OMat) gave DFT its first guess. It also pushed the atoms around this vacancy to look for other minima, and the lowest that it reached in that way led DFT to the form that counts. Such a search can miss a still lower one. From the undistorted crystal, DFT reached the same energy. Two further starting structures for DFT had a new bond between two of the vacancy's anions. Those gave no clearly lower form. Also relaxed: the same site from a starting structure with bonded anions, 1.28 eV higher (its largest move is O's 1.88 Å, its shortest new contact is O–O at 1.47 Å and its highest filled level lies about 0.6 eV above the valence band).", "The remaining notes are on the crystal's structure and ground state.", "The crystal's relaxation began in space group Pbam with 24 atoms in the primitive cell, and ended within 0.03 Å of the higher symmetry of space group P4_2/mbc."]}, "run_times": {"this_property": ["The learned potential PET-OMat, relaxations of a supercell with a vacancy (95 atoms, 1 defect position): 4.4 min on 16 vCPUs (AMD EPYC).", "r²SCAN+rVV10 relaxation in a fixed cell, 5 runs (9 k-points): from 74 s (95 atoms, 8 steps) to 2.6 min (95 atoms, 15 steps) on 16 vCPUs (AMD EPYC), summing to 10 min.", "r²SCAN+rVV10 single point, 10 runs (95 atoms): from 43 s (9 k-points) to 94 s (9 k-points, spin-polarised) on 16 vCPUs (AMD EPYC), summing to 12 min.", "r²SCAN+rVV10 single point, 2 runs (24 atoms): 9 s (36 k-points) and 12 s (64 k-points) on 4 vCPUs (AMD EPYC).", "Together these used 7.1 vCPU-hours.", "Its runs, timed or not, include those on the perfect crystal, but not any shared ones behind its element's energy."]}}